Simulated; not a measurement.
{"formula": "C7H9N2O4P", "space_group": "P-1", "property": "band gap", "method": {"name": "HSE06, without phonons or spin–orbit coupling, but for the values that name the coupling", "program": "dft", "known_error": "In our tests on crystals of molecules or rare-gas atoms, HSE06's gap was 2 to 4.6 eV narrower than our G₀W₀'s and 3.8 narrower than one measured band gap, though 0.3 above one edge of absorption."}, "notes": ["Coordinates of k are in the reciprocal axes of the conventional cell."], "values": {"band_gap_eV": 4.63, "gap_type": "indirect", "valence_top_at": "zone-boundary point k = (0.5, −0.5, 0.5)", "conduction_bottom_at": "zone-boundary point k = (0.5, −0.5, 0)", "least_direct_gap_eV": 4.68, "least_direct_gap_at": "zone-boundary point k = (0.5, −0.5, 0.5)", "band_gap_with_spin_orbit_eV": 4.63}, "structure": {"cell": {"a": 5.999, "b": 9.352, "c": 9.189, "alpha": 118.51, "beta": 93.75, "gamma": 101.93}, "sites": [["C", "2i", 0.0098, 0.191, 0.4018], ["C", "2i", 0.0081, 0.2438, 0.5721], ["C", "2i", 0.1357, 0.6578, 0.3452], ["C", "2i", 0.1307, 0.7594, 0.6836], ["C", "2i", 0.148, 0.0807, 0.3204], ["C", "2i", 0.2771, 0.6114, 0.4316], ["C", "2i", 0.2739, 0.6612, 0.6002], ["H", "2i", -0.0347, 0.8076, 0.8898], ["H", "2i", 0.1188, 0.2055, 0.6367], ["H", "2i", 0.1374, 0.6182, 0.214], ["H", "2i", 0.2186, 0.9461, 0.935], ["H", "2i", 0.2133, 0.7454, 0.8968], ["H", "2i", 0.2738, 0.4742, 0.958], ["H", "2i", 0.3918, 0.5364, 0.3665], ["H", "2i", 0.3824, 0.6264, 0.6699], ["H", "2i", 0.514, 0.1076, 0.7553], ["P", "2i", 0.3826, 0.2683, 0.9709], ["O", "2i", 0.2108, 0.3752, 0.977], ["O", "2i", 0.2787, 0.1553, 0.0381], ["O", "2i", 0.3835, 0.1597, 0.7753], ["O", "2i", 0.373, 0.6234, 0.9358], ["N", "2i", 0.1329, 0.8153, 0.8603], ["N", "2i", 0.2601, 0.9885, 0.2612]], "relaxed_in": "r²SCAN+rVV10", "starting_structure": "a measured one from the Crystallography Open Database"}, "ground_state": {"method": "r²SCAN+rVV10", "program": "dft", "energy_above_hull_meV_per_atom": 194, "band_gap_eV": 3.79, "magnetic_order": "none"}, "notes_on_the_results": {"notes": ["Spin–orbit coupling doesn't change the gap in r²SCAN on this structure, and so is taken not to change HSE06's.", "The remaining notes are on the crystal's structure and ground state.", "Its volume ends 6% smaller than in the measured structure from which it began. The calculation leaves out thermal and zero-point expansion."]}, "run_times": {"this_property": ["HSE06 single point with band energies (46 atoms, 12 k-points, bands at 4 k-points): 15 s on 16 vCPUs (AMD EPYC).", "r²SCAN single point, 2 runs (46 atoms): 7 s (36 k-points) and 9 s (96 k-points) on 16 vCPUs (AMD EPYC).", "r²SCAN single point with band energies, 3 runs (46 atoms, 36 k-points): from 13 s (bands at 45 k-points) to 24 s (bands at 116 k-points) on 16 vCPUs (AMD EPYC), summing to 52 s.", "r²SCAN+SOC single point with band energies (46 atoms, 36 k-points, with a search for the band edges over many further k-points): 32 s on 16 vCPUs (AMD EPYC).", "Together these used 31 vCPU-minutes.", "Of these, the runs added for a study of the band edges with spin–orbit coupling (methods run: r²SCAN, r²SCAN+SOC) used 27 vCPU-minutes.", "A calculation may also rest on runs that weren't added for it."]}}